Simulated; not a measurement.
{"formula": "LaCuAg2", "space_group": "C2/c", "property": "Bader charges", "method": {"name": "r²SCAN, with Bader's analysis of the density", "program": "our DFT code", "known_error": "In our tests on over 100 crystals, our DFT code's and VASP's mean charges of an element differed by 0.01 e in the median, and by about 0.3 e at most, in perchlorates, where our DFT code's match a calculation with all the electrons."}, "notes": ["A Bader charge is not an oxidation state: in a salt it's usually smaller, and in an alloy it also counts how the atoms share the space.", "Our own script averages the atoms' charges, and gives any maximum of the density on a bond between two like atoms of a non-metal or metalloid to those atoms.", "Electrons between the atoms, as in an electride, count as an atom's unless the density has a maximum there."], "structure": {"cell": {"a": 5.447, "b": 13.267, "c": 5.349, "beta": 120.11}, "sites": [["La", "4e", 0, 0.114, 0.25], ["Cu", "4e", 0, 0.4977, 0.25], ["Ag", "8f", 0.1696, 0.3356, 0.086]], "relaxed_in": "r²SCAN", "starting_structure": "a calculated one from the Alexandria database"}, "values": {"mean_charges_e": {"La": 1.45, "Cu": -0.37, "Ag": -0.54}, "mean_basin_volumes_Å3": {"La": 22.7, "Cu": 16.4, "Ag": 22.3}}, "ground_state": {"method": "r²SCAN", "program": "our DFT code", "energy_above_hull_meV_per_atom": 38, "magnetic_order": "none"}, "run_times": {"this_property": ["Our DFT code, r²SCAN single point with Bader charges (8 atoms, 540 k-points): 16 s on 16 vCPUs (AMD EPYC)."]}}